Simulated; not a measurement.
{"formula": "La2Mo2O9", "space_group": "P1", "property": "large polarons", "method": {"name": "r²SCAN, by Fröhlich's model and Feynman's solution of it, from the band masses, the Born charges and the vibrations at Γ", "program": "dft", "known_error": "In our tests on six simple semiconductors and halides, the electrons' coupling lay within 20% of the value that follows from measurements in five (listed by Devreese, arXiv:cond-mat/0004497) and was half of it in CuCl (whose measured phonon we took from memory), and holes, edges of d or f bands and compounds of Pb, Bi or Po weren't tested."}, "notes": ["Masses are in electron masses, at the polar phonons' energy from each band edge, and α is the Fröhlich coupling. The model leaves out short-range forces, which can trap a carrier whatever its α.", "Here k is in the reciprocal vectors of the cell that is given.", "The remaining notes are on the crystal's structure and ground state.", "In a wide-gap oxide of Ti, V, Nb, Ta, Mo or W, the gap in r²SCAN is typically 0 to 15% below the measured edge of absorption, by our tests."], "caution": "Some of these results are doubtful; see the notes after them.", "structure": {"cell": {"a": 7.049, "b": 7.21, "c": 7.323, "alpha": 93.56, "beta": 90.48, "gamma": 88.6}, "sites": [["La", "1a", 0, 0, 0], ["La", "1a", 0.2243, 0.4189, 0.3032], ["La", "1a", 0.5139, 0.2349, 0.8321], ["La", "1a", 0.744, 0.7601, 0.5812], ["Mo", "1a", 0.0463, 0.4173, 0.7728], ["Mo", "1a", 0.1914, 0.9126, 0.4744], ["Mo", "1a", 0.5294, 0.7876, 0.0215], ["Mo", "1a", 0.7017, 0.2966, 0.3609], ["O", "1a", 0.0478, 0.0057, 0.6553], ["O", "1a", 0.1965, 0.3296, 0.9676], ["O", "1a", 0.212, 0.0704, 0.3015], ["O", "1a", 0.2578, 0.3506, 0.6272], ["O", "1a", 0.3657, 0.681, 0.1657], ["O", "1a", 0.3533, 0.9614, 0.9479], ["O", "1a", 0.4094, 0.8444, 0.5642], ["O", "1a", 0.5364, 0.256, 0.1753], ["O", "1a", 0.5798, 0.5974, 0.8576], ["O", "1a", 0.5673, 0.4993, 0.4459], ["O", "1a", 0.6667, 0.1195, 0.5116], ["O", "1a", 0.7178, 0.8383, 0.1839], ["O", "1a", 0.7033, 0.9432, 0.8522], ["O", "1a", 0.8563, 0.2843, 0.8597], ["O", "1a", 0.9132, 0.2711, 0.2247], ["O", "1a", 0.9069, 0.4335, 0.5476], ["O", "1a", 1.02, 0.6583, 0.8346], ["O", "1a", 1.0519, 0.7246, 0.3853]], "relaxed_in": "r²SCAN", "starting_structure": "a calculated one from the Materials Project"}, "values": {"electron_frohlich_coupling": 7.9, "electron_polaron_binding_meV": null, "electron_polaron_mass_m_e": null, "hole_frohlich_coupling": null, "hole_polaron_binding_meV": null, "hole_polaron_mass_m_e": null, "mean_longitudinal_polar_phonon_meV": 51}, "ground_state": {"method": "r²SCAN", "program": "dft", "energy_above_hull_meV_per_atom": 18, "magnetic_order": "none"}, "notes_on_the_results": {"notes": ["ε∞ is 4.37 and ε₀ is 22.4, and 1/ε∞ − 1/ε₀, as a mean over directions, is 0.184. The longitudinal polar modes that screen most lie between 20 and 113 meV. One mean stands for them only roughly.", "Electrons, at Γ: the conductivity mass is 4.7, and α uses ⟨√m⟩² = 6.1. Summed over the polar modes, α is 7.90, and with a mean phonon of 51 meV the length √(ħ/2mω) is 3.5 Å. The polaron is bound by 482 meV, and its mass is 760. With the band's anisotropy, the coupling is taken to add to the polaron's mass as α = 10.75 would in a round band. By direction and band, the masses run from about 2.1 to 35 or more, so one mass stands for them only roughly. The polaron's binding and mass count as no value, since so strongly coupled a carrier may well trap itself and hop, which a large polaron's model doesn't describe.", "Holes, at Γ: the conductivity mass is 2.6, and α uses ⟨√m⟩² = 3.6. Summed over the polar modes, α is 6.04, and with a mean phonon of 51 meV the length √(ħ/2mω) is 4.6 Å. The polaron is bound by 344 meV, and its mass is 60. With the band's anisotropy, the coupling is taken to add to the polaron's mass as α = 7.59 would in a round band. By direction and band, the masses run from about 1.3 to 9.9 or more, so one mass stands for them only roughly. The polaron's binding and mass are unsure, since so strongly coupled a carrier may well trap itself and hop, which a large polaron's model doesn't describe. None of these numbers for the holes counts as a value, since in r²SCAN another valley at the zone-boundary point k = (0, 0.5, −0.5), or a flat stretch of the band, lies within 0.05 eV of their edge, and the model leaves that out.", "The remaining notes are on the crystal's structure and ground state.", "The crystal's relaxation moved far from the starting structure.", "Another structure of this formula, one built by analogy in space group P-1, lies 18 meV per atom below the crystal."]}, "run_times": {"this_property": ["r²SCAN DFPT Γ-point phonons, permittivity and Born charges with their ground state (26 atoms, 36 k-points, further k-points of its own for the field's response): 2.7 min on 16 vCPUs (Intel Xeon).", "r²SCAN single point with band energies (26 atoms, 36 k-points, bands at 189 k-points): 73 s on 16 vCPUs (Intel Xeon).", "r²SCAN single point with band energies, 4 runs (26 atoms, 36 k-points): from 35 s (bands at 15 k-points) to 70 s (bands at 7 k-points) on 4 vCPUs (Intel Xeon), summing to 3.2 min.", "Together these used 76 vCPU-minutes."]}}